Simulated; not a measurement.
{"subject": "cubic SrTiO₃ with Sb on 3.7% of the Ti sites (6.2×10²⁰ cm⁻³)", "series": ["Dopants on 3.7% of the Ti sites of cubic SrTiO₃ (6.2×10²⁰ cm⁻³)", "Sb on Ti in cubic SrTiO₃"], "host": {"name": "cubic SrTiO₃", "space_group": "Pm-3m", "conventional_vectors_ang": {"a": [3.907, 0.0, 0.0], "b": [0.0, 3.907, 0.0], "c": [0.0, 0.0, 3.907]}, "about": "Its lattice was relaxed beforehand in our DFT code, with r²SCAN. It's kept cubic, as at room temperature, though its octahedra would turn at 0 K.", "conduction_edge_at": "Γ", "valence_edge_at": "R"}, "cell": {"about": "One neutral dopant in a periodic cell with the undoped lattice, so the dopants form an ordered array, all of them substitutional, with no pairs, clusters or compensating defects. It doesn't show whether so much can be dissolved, or how much of it would be active in a real sample. In particular, one neutral dopant can't form a negative DX centre by taking another's electron.", "formula": "Sr27Ti26O81Sb", "nearest_dopants_apart_ang": 11.7, "vectors_ang": [[11.72, 0.0, 0.0], [0.0, 11.72, 0.0], [0.0, 0.0, 11.72]]}, "structure": {"method": "r²SCAN in VASP 6.6.1 (our patched build), on a k-mesh of 3×3×3, through Γ, with our own optimiser. PBEsol first relaxed 6 starts with no symmetry in a cell of 80 atoms: the dopant on its site, with its neighbours moved out or in, with a bond broken in either of two ways, and shaken. r²SCAN then relaxed the lowest few there, each with the symmetry that it nearly had, and the best once more with no symmetry and a bond stretched. The lowest, and up to three others that might be lower at this concentration, were then relaxed in this cell. A form with less symmetry is taken only if it's lower by about 0.03 eV. In r²SCAN, a dopant whose valence differs from the replaced atom's began with a moment, and unless one is given lost it, or was lower without it. A hybrid's own relaxation, which wasn't run, might trap a carrier that this leaves free.", "site": "Ti site, beside 6 O", "point_group": "m-3m", "keeps_the_site's_symmetry": true, "dopant's_move_ang": 0.0, "bonds_ang": ["O 1.953", "O 1.953", "O 1.953", "O 1.953", "O 1.953", "O 1.953"], "the_replaced_atom's_bonds_ang": ["O 1.953", "O 1.953", "O 1.953", "O 1.953", "O 1.953", "O 1.953"], "atoms_near_the_dopant_ang": ["Sb 0.000 0.000 0.000", "O -1.953 0.000 0.000", "O 0.000 -1.953 0.000", "O 0.000 0.000 -1.953", "O 0.000 0.000 1.953", "O 0.000 1.953 0.000", "O 1.953 0.000 0.000", "Sr -1.990 -1.990 -1.990", "Sr -1.990 -1.990 1.990", "Sr -1.990 1.990 -1.990", "Sr -1.990 1.990 1.990", "Sr 1.990 -1.990 -1.990", "Sr 1.990 -1.990 1.990", "Sr 1.990 1.990 -1.990", "Sr 1.990 1.990 1.990", "Ti 0.000 0.000 3.936", "Ti 0.000 0.000 -3.936", "Ti 0.000 3.936 0.000", "Ti 0.000 -3.936 0.000", "Ti 3.936 0.000 0.000", "Ti -3.936 0.000 0.000"], "notes": ["Some starts went lower by distorting the host throughout the cell, and those forms weren't taken."]}, "lattice_strain": {"method": "r²SCAN in VASP 6.6.1 (our patched build): the doped cell's stress, less the undoped cell's and corrected for the plane waves' cutoff and the forces left on its atoms, over the host's stiffness. This is the strain that would free the cell, to first order, averaged over the dopant's orientations. It includes the free carriers' own effect. The bands below are at the undoped lattice, and the gap's further change is the undoped host's under this strain, in r²SCAN.", "known_error": "Against measured lattices, for 17 dopants in Si, Ge, diamond, GaAs, GaSb and two oxides, the median error in the strain over the dopants' density was 0.25 Å³, or 9%, with every sign right, which passed our check. In those oxides, Nb's in SrTiO₃ was 1% too large, and Sn's in In₂O₃ 37% too small. It has no layered host.", "mean_linear_strain_percent": 0.114, "linear_strain_over_the_dopants'_density_ang3": 1.84, "gap's_further_change_eV": -0.008}, "bands": {"method": "Each method is a self-consistent run in VASP 6.6.1 (our patched build) on the structure above, with a Gaussian smearing of 0.08 eV and no spin–orbit coupling. Our own script unfolds its orbitals by projecting them on the host's Bloch states. A doped cell's band edge is where most of the weight of the host's edge state has gone, so the dopant's own states may lie in the gap beyond it. Where the dopant splits degenerate states, an edge or valley is the mean of those that fold onto one k-point of the cell. Changes are from the same cell with no dopant, and an edge's own shift is against the mean potential at the cores of the host's atoms beyond the dopant's neighbours. A share on an atom is that of the weight within all the atoms' spheres. Carriers count as free where over half of their orbital (or 35%, if that gives a whole number of them) lies on the host's few states nearest the edge, or nearly all on its nearest dozen, and the edge itself holds some. Two filled orbitals that share one such state evenly count as one. The plane waves reach 430 eV, with the PAW files O_GW, Sb_GW, Sr_sv and Ti_sv. The undoped host's Fermi surface for that many carriers comes from fine k-meshes of its primitive cell, in the same method, at 0 K, and gives the rigid bands' values. The unfolded band's shift and slope at 4 pairs of k-points then give the values with the dopant, and those with the same carriers in a uniform background in its place. Those points lie away from the array's Bragg planes, on HSE06's surface for the nearest of 0.5, 1, 2 or 3 carriers in the cell. An ordered array also slows an orbital just by mixing in the host's states that it folds nearby, as a random alloy wouldn't. So the slope is divided by that which the same mixture of up to 14 of the nearest would have in the rigid bands. The Fermi level and the edges keep the array's repulsion between those states, except among nearly level ones, whose mean is taken. The optical mass is ne²/ε₀ωp², with ωp unscreened, so a measured plasma edge lies lower by about √ε∞. It has no enhancement by phonons. None of these functionals has the carriers' dynamical screening, which narrows a real doped crystal's gap, and only the hybrid has part of their exchange. The array folds host states near the conduction edge onto each other, and the dopant's self-consistent potential mixes them. The scattering potential is the root-mean-square matrix element between those that first become nearly level, about 0.04 eV from the edge and 0.54 Å⁻¹ apart, times the cell's volume. Where a second band is nearly level at the same wavevector, the mean includes the element with it too, which may be zero by symmetry. In the Born approximation the rate of scattering between them goes as its square. It isn't a mobility, and says nothing of scattering between other states. It's left out where the dopant mixes them strongly with further levels.", "known_error": "The masses missed our check against measured plasma energies: for 10 pairs of host and dopant, HSE06's median error was 32%, and the meta-GGAs' 19 to 34%. In HSE06, Mo in In₂O₃ got no mass, and counts as a miss. P in Ge was within 1%, Sn in In₂O₃ about 10% too light, C in GaAs 45% too heavy, and Nb in SrTiO₃ 65% too light. Two labs' masses for Al in ZnO themselves differ by a factor of 1.8. The rise of the absorption edge, or of the Fermi level over the valence edge, missed our check: for 10 donors in oxides and GaN, HSE06's was always above the measured one, by a median of 0.24 eV, or 82%, and the meta-GGAs' by 0.23 to 0.29 eV. It had the right order in 39 of the 41 pairs of one lab's samples that differ by over 0.05 eV. The gap's narrowing by carriers missed our check: for Si in β-Ga₂O₃ and Zn in GaAs, HSE06 gave only about 12% of that inferred from measurements, and the meta-GGAs about 5%. In our tests on F in ZnO and Al in Si, a cutoff of 620 eV with finer grids moved the meta-GGAs' change of gap, Fermi level and mass by at most 1%. For Al in 54 atoms of Si, a finer k-mesh moved HSE06's by 3%, 1% and under 1%. The array's shape matters. For 147 dopants in two shapes of cell, scaled to one concentration, r²SCAN's change of gap differed by a median of 0.012 eV (28% of it), and for one in ten by over 0.04 eV, or more than its own size. Between two shapes of cell, for 120 donors and acceptors in r²SCAN, the dopant's effect on the Fermi level differed by a median of 0.006 eV (2% of its depth), and for one in ten by over 0.04 eV (9%). Its effect on the mass differed by under 4% of the mass for nine in ten.", "r²SCAN, a meta-GGA": {"k_mesh": "4×4×4, shifted off Γ", "spin": "It was run without spin.", "outcome": "Each dopant gives 1 free electron to the host's conduction band, or 6.2×10²⁰ cm⁻³.", "undoped_gap_eV": 2.279, "gap_change_eV": 0.109, "conduction_edge": {"shift_eV": 0.062, "weight_kept_percent": 92, "on_the_dopant_percent": 0.1}, "valence_edge": {"shift_eV": -0.047, "weight_kept_percent": 100, "on_the_dopant_percent": 0.0, "split_between": [{"shift_eV": -0.163, "weight_percent": 13}, {"shift_eV": -0.029, "weight_percent": 86}]}, "free_electrons": {"with_the_dopant": {"fermi_level_above_the_conduction_edge_eV": 0.108, "fermi_level_above_the_valence_edge_eV": 2.496, "optical_mass_in_electron_masses": 0.726, "unscreened_plasma_energy_eV": 1.09}, "undoped_in_a_uniform_background": {"gap_change_eV": 0.052, "fermi_level_above_the_conduction_edge_eV": 0.112, "optical_mass_in_electron_masses": 0.714, "unscreened_plasma_energy_eV": 1.1}, "undoped_with_rigid_bands": {"fermi_level_above_the_conduction_edge_eV": 0.112, "optical_mass_in_electron_masses": 0.711, "unscreened_plasma_energy_eV": 1.1, "states_at_the_fermi_level_per_eV_cm3": 9.3e+21}, "rigid_bands'_change_with_spin_orbit_coupling": {"fermi_level's_depth_eV": 0.009, "optical_mass_percent": 2}}, "band_at_the_fermi_surface": {"slope_over_the_undoped_band's": 0.98, "at_each_pair_of_k_points": [0.96, 0.98, 0.98, 0.98], "with_only_the_seven_nearest_put_down_to_the_array": 0.98, "with_the_array's_own_slowing": 0.97, "weight_kept_percent": 88, "on_the_dopant_percent": 0.1, "on_the_replaced_atom_when_undoped_percent": 3.6}, "scattering_potential_for_electrons_eV_ang3": 38.0}, "TASK, a meta-GGA made for band gaps": {"k_mesh": "4×4×4, shifted off Γ", "spin": "It was run without spin.", "outcome": "Each dopant gives 1 free electron to the host's conduction band, or 6.2×10²⁰ cm⁻³.", "undoped_gap_eV": 2.708, "gap_change_eV": 0.117, "conduction_edge": {"shift_eV": 0.068, "weight_kept_percent": 90, "on_the_dopant_percent": 0.1}, "valence_edge": {"shift_eV": -0.05, "weight_kept_percent": 100, "on_the_dopant_percent": 0.0, "split_between": [{"shift_eV": -0.166, "weight_percent": 15}, {"shift_eV": -0.029, "weight_percent": 84}]}, "free_electrons": {"with_the_dopant": {"fermi_level_above_the_conduction_edge_eV": 0.099, "fermi_level_above_the_valence_edge_eV": 2.925, "optical_mass_in_electron_masses": 0.75, "unscreened_plasma_energy_eV": 1.07}, "undoped_in_a_uniform_background": {"gap_change_eV": 0.059, "fermi_level_above_the_conduction_edge_eV": 0.103, "optical_mass_in_electron_masses": 0.742, "unscreened_plasma_energy_eV": 1.07}, "undoped_with_rigid_bands": {"fermi_level_above_the_conduction_edge_eV": 0.102, "optical_mass_in_electron_masses": 0.744, "unscreened_plasma_energy_eV": 1.07, "states_at_the_fermi_level_per_eV_cm3": 1e+22}}, "band_at_the_fermi_surface": {"slope_over_the_undoped_band's": 0.99, "at_each_pair_of_k_points": [0.97, 1.01, 1.01, 0.97], "with_only_the_seven_nearest_put_down_to_the_array": 0.99, "with_the_array's_own_slowing": 0.98, "weight_kept_percent": 87, "on_the_dopant_percent": 0.0, "on_the_replaced_atom_when_undoped_percent": 3.6}, "scattering_potential_for_electrons_eV_ang3": 36.0}, "LAK, a meta-GGA made for gaps and bonding": {"k_mesh": "4×4×4, shifted off Γ", "spin": "It was run without spin.", "outcome": "Each dopant gives 1 free electron to the host's conduction band, or 6.2×10²⁰ cm⁻³.", "undoped_gap_eV": 2.488, "gap_change_eV": 0.11, "conduction_edge": {"shift_eV": 0.062, "weight_kept_percent": 92, "on_the_dopant_percent": 0.1}, "valence_edge": {"shift_eV": -0.048, "weight_kept_percent": 100, "on_the_dopant_percent": 0.0, "split_between": [{"shift_eV": -0.166, "weight_percent": 13}, {"shift_eV": -0.029, "weight_percent": 86}]}, "free_electrons": {"with_the_dopant": {"fermi_level_above_the_conduction_edge_eV": 0.105, "fermi_level_above_the_valence_edge_eV": 2.702, "optical_mass_in_electron_masses": 0.76, "unscreened_plasma_energy_eV": 1.06}, "undoped_in_a_uniform_background": {"gap_change_eV": 0.053, "fermi_level_above_the_conduction_edge_eV": 0.109, "optical_mass_in_electron_masses": 0.747, "unscreened_plasma_energy_eV": 1.07}, "undoped_with_rigid_bands": {"fermi_level_above_the_conduction_edge_eV": 0.108, "optical_mass_in_electron_masses": 0.745, "unscreened_plasma_energy_eV": 1.07, "states_at_the_fermi_level_per_eV_cm3": 9.5e+21}}, "band_at_the_fermi_surface": {"slope_over_the_undoped_band's": 0.98, "at_each_pair_of_k_points": [0.96, 0.98, 0.98, 0.98], "with_only_the_seven_nearest_put_down_to_the_array": 0.98, "with_the_array's_own_slowing": 0.97, "weight_kept_percent": 89, "on_the_dopant_percent": 0.1, "on_the_replaced_atom_when_undoped_percent": 3.6}, "scattering_potential_for_electrons_eV_ang3": 36.0}, "no_result": {"HSE06": "It wasn't run in this cell."}, "agreement": "The methods agree on the number of free carriers. At the undoped lattice the gap widens in r²SCAN, TASK and LAK. Against the rigid bands', the optical mass changes by no more than 8% in r²SCAN, TASK and LAK."}, "run_times": ["PBEsol relaxation of a doped cell in VASP, 6 runs (80 atoms): 748 to 2,439 s each on 8 vCPUs (AMD EPYC, Intel Xeon).", "r²SCAN relaxation of a doped cell in VASP, 4 runs (80 to 135 atoms): 609 to 9,428 s each on 32 vCPUs (AMD EPYC, Intel Xeon).", "r²SCAN bands of the doped cell in VASP (135 atoms): 2,149 s on 32 vCPUs (Intel Xeon).", "r²SCAN stress of the doped cell in VASP (135 atoms): 1,320 s on 32 vCPUs (AMD EPYC).", "r²SCAN stress of the undoped cell in VASP (135 atoms): 1,156 s on 32 vCPUs (AMD EPYC).", "r²SCAN bands of the undoped cell in VASP (135 atoms): 1,382 s on 32 vCPUs (AMD EPYC).", "r²SCAN bands of the undoped cell with carriers in a uniform background in VASP (135 atoms): 2,423 s on 32 vCPUs (Intel Xeon).", "TASK bands of the doped cell in VASP (135 atoms): 1,569 s on 32 vCPUs (Intel Xeon).", "TASK bands of the undoped cell in VASP (135 atoms): 2,376 s on 32 vCPUs (AMD EPYC).", "TASK bands of the undoped cell with carriers in a uniform background in VASP (135 atoms): 2,158 s on 32 vCPUs (AMD EPYC).", "LAK bands of the doped cell in VASP (135 atoms): 1,636 s on 32 vCPUs (Intel Xeon).", "LAK bands of the undoped cell in VASP (135 atoms): 1,164 s on 32 vCPUs (AMD EPYC).", "LAK bands of the undoped cell with carriers in a uniform background in VASP (135 atoms): 1,517 s on 32 vCPUs (AMD EPYC)."]}